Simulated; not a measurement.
{"material": "Li2AgSn", "structure_type": "space group F-43m", "space_group": "F-43m (216)", "method": "Plane-wave PAW DFT, on a perfect, fully ordered crystal. r²SCAN, PBEsol and RPBE each relaxed it at 0 K within its space group, and searched its primitive cell for a lower electronic or magnetic state. Each keeps its own lattice. The main method is r²SCAN, whose lattice and moments any further method takes, with no such search. Spin–orbit coupling is left out unless it's named. Each film or square line is a flawless single crystal at 295 K, with the bulk's bands, and with walls that are assumed to scatter every electron diffusely. Grain boundaries, liners, surface states and confinement are left out, so the narrowest widths only show that model's limit. It's solved in the relaxation-time approximation, in which each state takes the transport time of the nearest patch of the Fermi surface in the bulk's full Boltzmann solution for scattering by phonons. A mean is over 192 evenly spread orientations, as for long grains in series.", "lab_check": "This model passed its lab check on elemental metals' films. With diffuse faces the main method differed from 16 measured rises in resistivity of thin single-crystal films, of 6 elemental metals and nearly all from one laboratory, by 39% on average (12 too low), where our limit for passing is 50%, and gave about half of the one magnet's. It differed from 12 less certain values by a factor of 1.5 on average. An earlier study of this model missed a stricter limit on more films. Lines are unchecked. No compound has a firm check.", "conventional_cell_by_method": {"r²SCAN": {"a_A": 6.543}, "PBEsol": {"a_A": 6.4824}, "RPBE": {"a_A": 6.681}}, "primitive_cell_in_r²SCAN": {"vectors_A": [[0.0, 3.2715, 3.2715], [3.2715, 0.0, 3.2715], [3.2715, 3.2715, 0.0]], "fractional_sites": [["Li", 0.0, 0.0, 0.0], ["Li", 0.25, 0.25, 0.25], ["Ag", 0.5, 0.5, 0.5], ["Sn", 0.75, 0.75, 0.75]]}, "largest_difference_from_a_fuller_solution_on_the_Cartesian_axes_at_5_to_20_nm_percent": {"r²SCAN": 0.6, "PBEsol": 0.5, "RPBE": 0.7, "r²SCAN with spin–orbit coupling": 0.4}, "widths_nm": [2, 3, 4, 5, 7, 10, 15, 20, 30, 50], "mean_resistivity_uohm_cm": {"r²SCAN": {"bulk": 8.99, "film": [34.0, 26.6, 22.7, 20.2, 17.2, 14.8, 12.9, 11.9, 10.8, 10.1], "line": [67.2, 48.1, 38.5, 32.6, 25.9, 20.7, 16.7, 14.7, 12.7, 11.1]}, "PBEsol": {"bulk": 8.42, "film": [32.8, 25.6, 21.8, 19.3, 16.4, 14.1, 12.2, 11.2, 10.2, 9.47], "line": [65.4, 46.7, 37.3, 31.6, 25.0, 19.9, 16.0, 14.0, 12.0, 10.5]}, "RPBE": {"bulk": 10.8, "film": [37.2, 29.4, 25.2, 22.5, 19.3, 16.8, 14.8, 13.7, 12.7, 11.9], "line": [71.3, 51.4, 41.4, 35.3, 28.2, 22.9, 18.7, 16.6, 14.6, 13.0]}, "r²SCAN with spin–orbit coupling": {"bulk": 9.43, "film": [35.1, 27.5, 23.4, 20.9, 17.8, 15.4, 13.4, 12.3, 11.3, 10.5], "line": [68.8, 49.3, 39.5, 33.5, 26.6, 21.4, 17.3, 15.2, 13.2, 11.6]}}, "least_and_most_of_the_orientations_tried_in_r²SCAN_uohm_cm": {"film": {"5 nm": [18.5, 21.6], "10 nm": [14.1, 15.3], "20 nm": [11.5, 12.1]}, "line": {"5 nm": [29.2, 34.1], "10 nm": [19.4, 21.4], "20 nm": [14.1, 14.9]}}, "by_top_face_in_r²SCAN_uohm_cm": {"(001), with the current along [110]": {"film": {"5 nm": 19.8, "10 nm": 14.9, "20 nm": 12.0}, "line": {"5 nm": 33.8, "10 nm": 21.1, "20 nm": 14.7}}, "(001), with the current at right angles to [110]": {"film": {"5 nm": 19.8, "10 nm": 14.9, "20 nm": 12.0}, "line": {"5 nm": 33.8, "10 nm": 21.1, "20 nm": 14.7}}, "(110), with the current along [1-10]": {"film": {"5 nm": 18.5, "10 nm": 14.1, "20 nm": 11.5}, "line": {"5 nm": 33.8, "10 nm": 21.1, "20 nm": 14.7}}, "(110), with the current at right angles to [1-10]": {"film": {"5 nm": 19.5, "10 nm": 14.5, "20 nm": 11.8}, "line": {"5 nm": 32.0, "10 nm": 20.7, "20 nm": 14.8}}, "(111), with the current along [10-1]": {"film": {"5 nm": 21.6, "10 nm": 15.3, "20 nm": 12.0}, "line": {"5 nm": 34.1, "10 nm": 21.4, "20 nm": 14.9}}, "(111), with the current at right angles to [10-1]": {"film": {"5 nm": 21.6, "10 nm": 15.3, "20 nm": 12.0}, "line": {"5 nm": 33.0, "10 nm": 20.8, "20 nm": 14.7}}}, "mean_resistivity_of_a_10_nm_line": {"range_across_methods_as_percent_of_their_mean": 14.0, "over_copper's_in_the_same_functional": {"r²SCAN": 2.55, "PBEsol": 2.48, "RPBE": 2.64, "r²SCAN with spin–orbit coupling": 2.63}}, "mean_resistivity_of_a_5_nm_line": {"range_across_methods_as_percent_of_their_mean": 11.0, "over_copper's_in_the_same_functional": {"r²SCAN": 2.25, "PBEsol": 2.2, "RPBE": 2.29, "r²SCAN with spin–orbit coupling": 2.31}}, "run_times": ["r²SCAN relaxation of the crystal, with a search for lower electronic states, in the DFT code (4 atoms): 16 s on 32 vCPUs (AMD EPYC).", "PBEsol relaxation of the crystal, with a search for lower electronic states, in the DFT code (4 atoms): 18 s on 32 vCPUs (AMD EPYC).", "RPBE relaxation of the crystal, with a search for lower electronic states, in the DFT code (4 atoms): 19 s on 32 vCPUs (AMD EPYC).", "r²SCAN phonons and phonon-limited resistivity, in the DFT code (4 atoms): 39 s on one H100.", "PBEsol phonons and phonon-limited resistivity, in the DFT code (4 atoms): 50 s on one H100.", "RPBE phonons and phonon-limited resistivity, in the DFT code (4 atoms): 39 s on one H100.", "r²SCAN with spin–orbit coupling phonons and phonon-limited resistivity, in the DFT code (4 atoms): 81 s on one H100."]}